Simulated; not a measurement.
{"material": "amorphous SiO₂/largely crystalline HfO₂ with an oxide layer of 50% B and 50% Y", "family": "dipole layers between amorphous silica and largely crystalline hafnia", "design": {"dopant": "B", "codopant": "Y", "share": 50}, "added_cations_1e14_per_cm2": {"B": 3.63, "Y": 3.63}, "method": "Learned potentials made this structure. NEP89 quenched the two films, and PET-MAD relaxed them, and then, with every mass set to 25 u, melted the middle of the stack at 5000 K, held it at 3200 K for 4.5 ps, cooled it to 1400 K in 9 ps and then to 100 K, and relaxed it. r²SCAN at 500 eV (PAW, Γ point, dipole correction) then relaxed it for up to 12 steps, towards 0.12 eV/Å. Atoms tagged 0 stayed where the potentials put them, and those tagged 2 moved as one body. The undoped stacks' and crystalline oxides' values were calculated beforehand in the DFT code, with the same PAW files. A threshold shift is the vacuum step of a blank, which is the same stack with a layer of HfO₂, less this stack's.", "check_against_measurements": "This method missed its check: for six elements, differences between mean shifts were 0.32 V off, where 0.25 was allowed and predicting no change gives 0.44. That supports a large change's direction, and not its size. The other quantities are unchecked. No measured shift was compared for B. Measured with Y alone, in other stacks: −0.14 V for 0.1 nm of its oxide, and −0.22 V for 0.7 nm (Zheng et al., IEEE Transactions on Electron Devices, 2022).", "limits": "There is no silicon channel, gate metal or fixed charge, and the layer was put at the interface by hand. The potentials have no explicit long-range electrostatics. PET-MAD's energies favour large dipoles more than r²SCAN's do, so it probably exaggerates differences between layers. The slab's free faces can set its gap. The melt's height is fixed by an assumed volume for each oxide, which the added thickness mostly repeats.", "note": "This is one small glass. Its step scatters from glass to glass by 0.6 to 1.2 V, depending on the layer, so only the mean of many is a prediction. A state's shares are as the DFT code divides it among the atoms, and another division would give other shares.", "zero_of_the_shifts": "The blank only adds HfO₂ to HfO₂, which should shift nothing, yet its vacuum step lies 0.26 ± 0.05 V from that of the stack with no layer, for an unknown cause. So the zero of these shifts is unsure by about that much, and those from the blank were mostly more negative than the measured ones. This layer's mean shift is negative from the blank and positive from the stack with no layer, so the calculation doesn't show which way it moves a threshold.", "threshold_shift_of_all_cells_V": {"mean": -0.194, "standard_error": 0.08, "cells": 128, "mean_from_the_stack_with_no_layer": 0.071}, "r2SCAN": {"vacuum_step_hafnia_less_silica_eV": -1.194, "slab_gap_eV": 4.382, "highest_filled_state_shares": {"Si": 0.0, "O": 0.94, "Hf": 0.06, "B": 0.0, "Y": 0.0}, "lowest_empty_state_shares": {"Si": 0.0, "O": 0.4, "Hf": 0.59, "B": 0.0, "Y": 0.0}, "threshold_shift_V": -0.179, "largest_force_left_eV_per_angstrom": 0.11, "dopants": {"B": {"effective_coordination_number": 2.94, "oxygen_bond_angstrom": 1.375, "share_of_its_oxygens_on_Si": 0.18, "share_of_its_oxygens_on_Hf": 0.45}, "Y": {"effective_coordination_number": 4.99, "oxygen_bond_angstrom": 2.278, "share_of_its_oxygens_on_Si": 0.42, "share_of_its_oxygens_on_Hf": 0.47}}, "Si_O_Si_bridges": 42, "oxygens_on_one_Si": 12, "O_O_bonds": 0}, "structure_from_the_learned_potentials": {"cell_angstrom": [10.5, 10.5, 29.0], "elements": "Si Si Si O Si O Si O O O O Si Si Si Si O O Si O Si Si O O Si O Si O O Si O O Si O Si O Si Si O Si Si Si O O O O O O O O Si O O O O Si O O O O O O O O O O O O O O O O O O Hf Hf O O O O O O O O O Hf O O O O O O O O Hf O O O Hf O Hf O O Hf O Hf Hf Hf O O O Hf O O Hf Hf O O Hf O O Hf Hf O O O Hf Hf O O Hf Hf O Hf O O O O Hf Hf O O Hf O O O O O O B Y O O B O B O O B Y Y O O Y O", "tags": "10111100011101110101110110100110100001000111000001010100100100000101011121111211211122212221211122121122112222222211222211212111121121211212122111111111111111111111", "positions_angstrom": [[4.416, 7.26, 10.584], [4.583, 10.281, 6.252], [5.126, 4.909, 12.305], [9.005, 0.818, 9.874], [9.874, 10.321, 10.82], [8.326, 4.099, 10.22], [7.96, 3.932, 8.638], [3.571, 0.845, 5.494], [2.392, 4.998, 7.756], [0.495, 5.439, 16.097], [5.777, 6.991, 9.746], [2.919, 10.489, 16.667], [2.43, 1.911, 6.011], [2.8, 4.274, 14.127], [5.159, 2.456, 10.67], [2.911, 0.543, 9.882], [4.439, 0.126, 7.855], [1.761, 2.94, 16.349], [9.932, 1.533, 7.51], [9.305, 8.011, 12.196], [7.747, 3.504, 11.627], [4.702, 6.44, 11.968], [4.771, 2.489, 9.033], [3.564, 10.342, 11.201], [4.519, 3.835, 11.23], [3.667, 1.329, 8.657], [3.182, 6.564, 9.821], [2.744, 3.464, 5.583], [8.448, 7.494, 6.809], [1.769, 10.012, 17.665], [2.355, 2.866, 13.396], [3.612, 7.319, 6.539], [0.377, 2.725, 15.501], [7.721, 10.218, 6.071], [0.664, 5.128, 5.89], [2.115, 6.365, 8.588], [6.062, 6.389, 8.278], [6.728, 4.608, 12.382], [2.249, 4.91, 6.131], [8.604, 1.15, 8.364], [9.87, 1.815, 5.907], [2.886, 3.919, 15.699], [0.098, 9.154, 9.908], [9.166, 7.16, 10.802], [9.361, 3.34, 5.569], [0.924, 1.578, 5.442], [7.606, 2.42, 8.179], [9.434, 7.773, 8.087], [8.337, 8.736, 5.769], [10.092, 7.643, 9.536], [4.711, 6.505, 7.418], [4.584, 1.136, 11.55], [7.852, 10.403, 7.683], [8.862, 2.903, 12.601], [9.651, 4.77, 6.313], [9.295, 4.494, 7.886], [0.709, 6.494, 9.335], [6.132, 10.405, 5.725], [3.072, 6.178, 5.483], [8.827, 9.53, 11.83], [4.128, 8.732, 5.953], [7.008, 7.414, 7.503], [8.808, 6.131, 5.979], [6.715, 4.896, 8.267], [2.352, 7.602, 7.549], [0.415, 0.647, 11.695], [8.712, 0.802, 5.327], [4.183, 8.868, 10.851], [2.51, 1.845, 7.638], [6.709, 2.375, 11.026], [4.353, 4.573, 13.698], [7.878, 6.285, 15.532], [8.639, 1.717, 23.599], [3.127, 6.956, 19.526], [8.4, 0.087, 19.491], [10.496, 10.39, 14.555], [4.526, 1.576, 19.879], [8.609, 3.468, 21.645], [2.005, 5.161, 19.683], [9.46, 3.991, 17.832], [0.954, 8.703, 23.673], [4.554, 8.788, 19.886], [7.203, 5.223, 19.763], [4.507, 5.28, 20.042], [4.763, 5.205, 22.129], [8.642, 8.709, 23.609], [8.606, 10.456, 21.653], [1.719, 7.038, 18.043], [5.883, 3.459, 21.833], [3.393, 1.71, 23.611], [8.612, 6.967, 21.644], [1.982, 1.59, 19.687], [0.639, 6.962, 21.844], [2.936, 3.319, 19.55], [2.632, 1.537, 16.253], [9.787, 5.251, 20.001], [3.395, 8.7, 23.599], [7.353, 6.958, 23.225], [1.812, 5.561, 14.059], [10.019, 5.213, 22.13], [7.016, 6.736, 17.692], [4.571, 6.949, 18.037], [7.348, 3.463, 23.225], [3.36, 6.939, 21.651], [8.384, 6.896, 19.571], [3.036, 10.466, 19.611], [10.019, 8.708, 22.142], [3.354, 10.462, 21.654], [3.354, 3.45, 21.645], [3.393, 5.196, 23.605], [10.02, 1.711, 22.137], [0.952, 1.711, 23.668], [0.95, 5.211, 23.663], [7.35, 10.46, 23.233], [5.818, 8.716, 18.222], [7.183, 1.79, 19.616], [0.631, 3.461, 21.847], [2.104, 10.457, 23.243], [6.204, 8.706, 23.657], [0.632, 10.458, 21.859], [8.428, 3.438, 19.478], [5.667, 5.144, 18.431], [6.198, 5.21, 23.654], [9.512, 10.048, 17.8], [8.64, 5.217, 23.596], [0.519, 5.323, 18.228], [5.737, 1.853, 18.151], [9.613, 1.705, 19.965], [5.462, 1.802, 16.034], [2.102, 6.953, 23.236], [0.475, 8.623, 18.453], [1.956, 8.728, 19.9], [4.762, 1.71, 22.135], [9.736, 8.747, 20.05], [6.2, 1.716, 23.658], [4.386, 3.515, 18.149], [7.244, 8.625, 19.574], [4.771, 8.704, 22.132], [1.368, 9.129, 13.94], [5.878, 10.46, 21.849], [9.693, 7.031, 18.063], [2.103, 3.457, 23.234], [5.885, 6.955, 21.834], [6.17, 1.04, 13.968], [7.139, 8.519, 16.228], [9.212, 5.252, 13.969], [8.426, 7.492, 13.481], [6.831, 0.038, 17.916], [8.539, 6.343, 14.241], [4.028, 1.214, 14.052], [3.103, 9.842, 15.206], [1.152, 7.566, 15.164], [6.509, 1.588, 15.157], [0.374, 8.11, 12.601], [1.125, 6.188, 15.132], [6.899, 3.554, 17.837], [7.857, 1.802, 15.53], [7.385, 7.204, 16.425], [0.179, 1.991, 13.276], [8.598, 10.242, 15.886], [1.581, 3.479, 17.856], [4.214, 10.375, 17.708], [8.993, 3.953, 15.741], [2.832, 10.188, 12.653]]}, "structure_after_r2SCAN": {"cell_angstrom": [10.5, 10.5, 29.0], "elements": "Si Si Si O Si O Si O O O O Si Si Si Si O O Si O Si Si O O Si O Si O O Si O O Si O Si O Si Si O Si Si Si O O O O O O O O Si O O O O Si O O O O O O O O O O O O O O O O O O Hf Hf O O O O O O O O O Hf O O O O O O O O Hf O O O Hf O Hf O O Hf O Hf Hf Hf O O O Hf O O Hf Hf O O Hf O O Hf Hf O O O Hf Hf O O Hf Hf O Hf O O O O Hf Hf O O Hf O O O O O O B Y O O B O B O O B Y Y O O Y O", "tags": "10111100011101110101110110100110100001000111000001010100100100000101011121111211211122212221211122121122112222222211222211212111121121211212122111111111111111111111", "positions_angstrom": [[4.42, 7.274, 10.571], [4.583, 10.281, 6.252], [5.149, 4.945, 12.274], [9.012, 0.86, 9.872], [9.894, 10.363, 10.796], [8.347, 4.121, 10.207], [7.96, 3.932, 8.638], [3.571, 0.845, 5.494], [2.392, 4.998, 7.756], [0.54, 5.586, 15.972], [5.782, 6.988, 9.744], [2.952, 10.658, 16.549], [2.43, 1.911, 6.011], [2.817, 4.384, 14.044], [5.175, 2.481, 10.65], [2.898, 0.544, 9.862], [4.439, 0.126, 7.855], [1.754, 3.079, 16.259], [9.932, 1.533, 7.51], [9.315, 8.082, 12.165], [7.757, 3.539, 11.611], [4.699, 6.473, 11.964], [4.771, 2.489, 9.033], [3.581, 10.358, 11.165], [4.541, 3.867, 11.205], [3.667, 1.329, 8.657], [3.186, 6.569, 9.816], [2.744, 3.464, 5.583], [8.448, 7.494, 6.809], [1.806, 10.188, 17.544], [2.372, 2.97, 13.327], [3.612, 7.319, 6.539], [0.373, 2.851, 15.421], [7.721, 10.218, 6.071], [0.664, 5.128, 5.89], [2.115, 6.365, 8.588], [6.062, 6.389, 8.278], [6.748, 4.658, 12.343], [2.249, 4.91, 6.131], [8.604, 1.15, 8.364], [9.87, 1.815, 5.907], [2.86, 4.08, 15.62], [0.103, 9.189, 9.878], [9.171, 7.205, 10.792], [9.361, 3.34, 5.569], [0.924, 1.578, 5.442], [7.606, 2.42, 8.179], [9.434, 7.773, 8.087], [8.337, 8.736, 5.769], [10.102, 7.669, 9.529], [4.711, 6.505, 7.418], [4.597, 1.157, 11.505], [7.852, 10.403, 7.683], [8.861, 2.952, 12.599], [9.651, 4.77, 6.313], [9.295, 4.494, 7.886], [0.714, 6.512, 9.339], [6.132, 10.405, 5.725], [3.072, 6.178, 5.483], [8.829, 9.592, 11.788], [4.128, 8.732, 5.953], [7.008, 7.414, 7.503], [8.808, 6.131, 5.979], [6.715, 4.896, 8.267], [2.352, 7.602, 7.549], [0.441, 0.687, 11.664], [8.712, 0.802, 5.327], [4.193, 8.882, 10.826], [2.51, 1.845, 7.638], [6.723, 2.411, 11.004], [4.401, 4.598, 13.674], [7.865, 6.381, 15.456], [8.672, 1.917, 23.454], [3.166, 7.151, 19.379], [8.439, 0.282, 19.344], [10.516, 10.509, 14.493], [4.562, 1.771, 19.73], [8.642, 3.668, 21.499], [2.048, 5.354, 19.538], [9.497, 4.178, 17.707], [0.987, 8.903, 23.527], [4.593, 8.988, 19.747], [7.233, 5.403, 19.634], [4.542, 5.476, 19.896], [4.796, 5.406, 21.983], [8.676, 8.91, 23.463], [8.639, 10.657, 21.507], [1.76, 7.227, 17.909], [5.916, 3.659, 21.687], [3.426, 1.91, 23.466], [8.645, 7.168, 21.498], [2.02, 1.779, 19.581], [0.672, 7.162, 21.698], [2.978, 3.507, 19.414], [2.657, 1.7, 16.139], [9.823, 5.458, 19.856], [3.428, 8.901, 23.454], [7.386, 7.159, 23.08], [1.865, 5.692, 13.93], [10.052, 5.414, 21.985], [7.061, 6.926, 17.598], [4.616, 7.148, 17.897], [7.38, 3.663, 23.08], [3.393, 7.139, 21.506], [8.421, 7.085, 19.428], [3.066, 10.659, 19.481], [10.052, 8.909, 21.996], [3.386, 10.662, 21.509], [3.387, 3.65, 21.5], [3.426, 5.397, 23.46], [10.053, 1.911, 21.992], [0.985, 1.912, 23.522], [0.983, 5.412, 23.518], [7.384, 10.661, 23.088], [5.858, 8.914, 18.092], [7.212, 1.986, 19.453], [0.664, 3.661, 21.701], [2.137, 10.657, 23.097], [6.237, 8.907, 23.511], [0.665, 10.659, 21.714], [8.458, 3.631, 19.339], [5.708, 5.337, 18.294], [6.231, 5.41, 23.509], [9.553, 10.232, 17.671], [8.673, 5.418, 23.45], [0.561, 5.507, 18.089], [5.772, 2.055, 17.999], [9.642, 1.901, 19.815], [5.482, 1.982, 15.888], [2.136, 7.153, 23.09], [0.511, 8.808, 18.325], [1.987, 8.917, 19.771], [4.795, 1.911, 21.989], [9.765, 8.934, 19.908], [6.233, 1.916, 23.512], [4.426, 3.71, 18.009], [7.279, 8.825, 19.435], [4.804, 8.905, 21.987], [1.391, 9.256, 13.862], [5.911, 10.66, 21.703], [9.727, 7.226, 17.914], [2.136, 3.657, 23.088], [5.918, 7.156, 21.689], [6.202, 1.258, 13.814], [7.188, 8.658, 16.081], [9.215, 5.362, 13.886], [8.419, 7.601, 13.443], [6.883, 0.226, 17.747], [8.534, 6.443, 14.177], [4.059, 1.352, 13.95], [3.145, 9.991, 15.105], [1.248, 7.692, 15.07], [6.535, 1.775, 15.015], [0.381, 8.201, 12.564], [1.191, 6.32, 15.016], [6.942, 3.751, 17.664], [7.874, 1.969, 15.414], [7.412, 7.348, 16.318], [0.208, 2.082, 13.216], [8.596, 10.407, 15.784], [1.589, 3.626, 17.762], [4.254, 10.565, 17.574], [8.963, 4.062, 15.647], [2.838, 10.248, 12.6]]}, "run_times": ["melt and quench of 2 cells with the learned potential PET-MAD, 64 runs (164 atoms): 2,114 to 5,485 s each on 4 vCPUs (AMD EPYC, Intel Xeon).", "r²SCAN relaxation, 128 runs (164 atoms): 118 to 1,173 s each on 16 vCPUs (AMD EPYC, Intel Xeon).", "HSE06 single point, 4 runs (164 atoms): 602 to 1,145 s each on 16 vCPUs (Intel Xeon)."]}